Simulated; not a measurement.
{"material": "amorphous Al₀.₅Hf₀.₅O₁.₀₇N₀.₄₆ on 4H-SiC", "family": "amorphous insulators on GaN and silicon carbide", "design": {"channel": "4H-SiC", "host": "Hf", "guest": "Al", "share": 0.5, "nitrogen": 0.3}, "what": "one periodic stack of amorphous Al₀.₅Hf₀.₅O₁.₀₇N₀.₄₆ and 4H-SiC(0001), with two interfaces", "formula": "Al21Hf21C120H24N23O51Si120", "method": "Quenched from the melt with the learned potential PET-MAD, and partly relaxed in r²SCAN with the channel's inner planes held. The barriers use this stack's line-up, HSE06 edges for the channel, and dielectric-dependent PBE0 edges for the vibrating glass. The channel is two mirrored halves, whose backs are capped with hydrogen and face each other across a gap.", "check_against_measurements": {"summary": "Barriers for holes were compared with 18 photoemission values from three groups, mostly of simple oxides on GaN. A change of insulator within one group's values was 0.63 eV off, against 1.03 eV for predicting no change, but among the metal oxides alone it was hardly better than predicting no change. Barriers for electrons failed the same check (1.6 eV off, no better than no change), and oxynitrides, the interface's own dipole and the other properties are unchecked.", "properties": {"barrier for holes": {"bar": "missed, with an error in a change of 0.63 eV, where 0.5 was allowed and predicting no change gives 1.03", "least_change_taken_as_resolved": "0.65 eV"}}, "failed": {"barrier for electrons": "an error in a change of 1.63 eV, against a bar of 0.50 and 1.60 for predicting no change"}}, "known_limit": "Against 12 measured cases on GaN and SiC, ten of this method's conduction edges were within about 0.8 eV, as often high as low. MgO's was about 3 eV too low, and that of an oxide of Al and Ti 1.5 eV too high. So a change in the barrier for electrons between insulators was no better than predicting none.", "caveats": ["By our own rule, a cell is partly crystallised if its cations' strongest Bragg peak is over half a perfect crystal's. Glassy ones have 0.15 to 0.4 of it, and some lie between.", "The hybrid's gaps of these glasses can miss those of real films by about 2 eV either way. Silica's is 9.9 eV against a measured 8.9 (Afanas'ev and Stesmans, 2000), and MgO's barriers on GaN are 2.3 eV for holes and 0.1 for electrons, against a measured 1.2 and 2.8 (Supardan and colleagues, 2019)."], "against_photoemission": "This very pair wasn't compared. In the check's Al₂Hf₂O₇ on 4H-SiC, the insulator's conduction edge over the channel's valence edge is 0.24 eV below one group's measured value, and the barrier for holes is 1.01 eV above one group's measured value. Nitrogen moves the valence edge, and this design may miss by another amount.", "quench_ps": 13.8, "partly_crystallised": false, "strongest_bragg_peak_of_the_cations": 0.351, "barriers_ev": {"electrons": 0.574, "holes": 1.061}, "r2scan_gap_at_one_k_point_ev": 2.77, "largest_force_left_ev_angstrom": 0.12, "structure_from_learned_potential": {"lattice_angstrom": [[9.228, 5.328, 0.0], [-9.228, 5.328, 0.0], [0.0, 0.0, 43.511]], "sites_fractional": [["Si", 0.001, 0.5027, 0.6302], ["Si", 0.167, 0.834, 0.6282], ["Si", 0.0019, 0.002, 0.6298], ["Si", 0.1662, 0.3344, 0.6301], ["Si", 0.3358, 0.6691, 0.6306], ["Si", 0.3311, 0.1677, 0.6296], ["Si", 0.4977, 0.5003, 0.6301], ["Si", 0.6656, 0.836, 0.6308], ["Si", 0.5032, 0.0047, 0.6296], ["Si", 0.6683, 0.3377, 0.6304], ["Si", 0.8332, 0.6678, 0.6291], ["Si", 0.8331, 0.1701, 0.6304], ["C", 0.1695, 0.6687, 0.6155], ["C", 0.3341, 0.0023, 0.6158], ["C", 0.1668, 0.1682, 0.6152], ["C", 0.3334, 0.5023, 0.6159], ["C", 0.5, 0.8358, 0.6159], ["C", 0.4986, 0.3342, 0.6159], ["C", 0.6646, 0.6681, 0.6161], ["C", 0.8338, 0.0019, 0.6167], ["C", 0.6679, 0.1702, 0.6152], ["C", 0.8343, 0.5019, 0.615], ["C", 0.0007, 0.8348, 0.6152], ["C", 0.0001, 0.3347, 0.6159], ["Si", 0.1672, 0.6667, 0.5719], ["Si", 0.3336, 0.0006, 0.5719], ["Si", 0.1667, 0.167, 0.5719], ["Si", 0.3334, 0.5006, 0.5722], ["Si", 0.4999, 0.8336, 0.5721], ["Si", 0.4997, 0.3335, 0.5722], ["Si", 0.6659, 0.6668, 0.5723], ["Si", 0.8333, 0.0004, 0.5725], ["Si", 0.6672, 0.1675, 0.572], ["Si", 0.8334, 0.4999, 0.572], ["Si", 0.9999, 0.8333, 0.5718], ["Si", 0.9997, 0.3333, 0.5723], ["C", 0.1667, 0.5, 0.5576], ["C", 0.3333, 0.8333, 0.5576], ["C", 0.1667, 1.0, 0.5576], ["C", 0.3333, 0.3333, 0.5576], ["C", 0.5, 0.6667, 0.5576], ["C", 0.5, 0.1667, 0.5576], ["C", 0.6667, 0.5, 0.5576], ["C", 0.8333, 0.8333, 0.5576], ["C", 0.6667, 1.0, 0.5576], ["C", 0.8333, 0.3333, 0.5576], ["C", 0.0, 0.6667, 0.5576], ["C", 0.0, 0.1667, 0.5576], ["Si", 0.1667, 0.5, 0.5141], ["Si", 0.3333, 0.8333, 0.5141], ["Si", 0.1667, 1.0, 0.5141], ["Si", 0.3333, 0.3333, 0.5141], ["Si", 0.5, 0.6667, 0.5141], ["Si", 0.5, 0.1667, 0.5141], ["Si", 0.6667, 0.5, 0.5141], ["Si", 0.8333, 0.8333, 0.5141], ["Si", 0.6667, 1.0, 0.5141], ["Si", 0.8333, 0.3333, 0.5141], ["Si", 0.0, 0.6667, 0.5141], ["Si", 0.0, 0.1667, 0.5141], ["C", 0.1667, 0.6667, 0.4996], ["C", 0.3333, 0.0, 0.4996], ["C", 0.1667, 0.1667, 0.4996], ["C", 0.3333, 0.5, 0.4996], ["C", 0.5, 0.8333, 0.4996], ["C", 0.5, 0.3333, 0.4996], ["C", 0.6667, 0.6667, 0.4996], ["C", 0.8333, 0.0, 0.4996], ["C", 0.6667, 0.1667, 0.4996], ["C", 0.8333, 0.5, 0.4996], ["C", 0.0, 0.8333, 0.4996], ["C", 0.0, 0.3333, 0.4996], ["Si", 0.1667, 0.6667, 0.4562], ["Si", 0.3333, 0.0, 0.4562], ["Si", 0.1667, 0.1667, 0.4562], ["Si", 0.3333, 0.5, 0.4562], ["Si", 0.5, 0.8333, 0.4562], ["Si", 0.5, 0.3333, 0.4562], ["Si", 0.6667, 0.6667, 0.4562], ["Si", 0.8333, 0.0, 0.4562], ["Si", 0.6667, 0.1667, 0.4562], ["Si", 0.8333, 0.5, 0.4562], ["Si", 0.0, 0.8333, 0.4562], ["Si", 0.0, 0.3333, 0.4562], ["C", 1.0, 0.5, 0.4419], ["C", 0.1667, 0.8333, 0.4419], ["C", 0.0, 0.0, 0.4419], ["C", 0.1667, 0.3333, 0.4419], ["C", 0.3333, 0.6667, 0.4419], ["C", 0.3333, 0.1667, 0.4419], ["C", 0.5, 0.5, 0.4419], ["C", 0.6667, 0.8333, 0.4419], ["C", 0.5, 1.0, 0.4419], ["C", 0.6667, 0.3333, 0.4419], ["C", 0.8333, 0.6667, 0.4419], ["C", 0.8333, 0.1667, 0.4419], ["Si", 1.0, 0.5, 0.3984], ["Si", 0.1667, 0.8333, 0.3984], ["Si", 0.0, 0.0, 0.3984], ["Si", 0.1667, 0.3333, 0.3984], ["Si", 0.3333, 0.6667, 0.3984], ["Si", 0.3333, 0.1667, 0.3984], ["Si", 0.5, 0.5, 0.3984], ["Si", 0.6667, 0.8333, 0.3984], ["Si", 0.5, 1.0, 0.3984], ["Si", 0.6667, 0.3333, 0.3984], ["Si", 0.8333, 0.6667, 0.3984], ["Si", 0.8333, 0.1667, 0.3984], ["C", 0.1667, 0.6667, 0.3839], ["C", 0.3333, 0.0, 0.3839], ["C", 0.1667, 0.1667, 0.3839], ["C", 0.3333, 0.5, 0.3839], ["C", 0.5, 0.8333, 0.3839], ["C", 0.5, 0.3333, 0.3839], ["C", 0.6667, 0.6667, 0.3839], ["C", 0.8333, 0.0, 0.3839], ["C", 0.6667, 0.1667, 0.3839], ["C", 0.8333, 0.5, 0.3839], ["C", 0.0, 0.8333, 0.3839], ["C", 0.0, 0.3333, 0.3839], ["H", 0.1667, 0.6667, 0.3593], ["H", 0.3333, 0.0, 0.3593], ["H", 0.1667, 0.1667, 0.3593], ["H", 0.3333, 0.5, 0.3593], ["H", 0.5, 0.8333, 0.3593], ["H", 0.5, 0.3333, 0.3593], ["H", 0.6667, 0.6667, 0.3593], ["H", 0.8333, 0.0, 0.3593], ["H", 0.6667, 0.1667, 0.3593], ["H", 0.8333, 0.5, 0.3593], ["H", 0.0, 0.8333, 0.3593], ["H", 0.0, 0.3333, 0.3593], ["Si", 0.0017, 0.5034, 0.9976], ["Si", 0.1707, 0.8401, 0.9985], ["Si", 0.999, 0.0016, 0.0027], ["Si", 0.1651, 0.3328, 0.9994], ["Si", 0.3305, 0.668, 0.9967], ["Si", 0.3346, 0.1694, 0.0011], ["Si", 0.4986, 0.503, 0.9999], ["Si", 0.6637, 0.8381, 0.0003], ["Si", 0.5008, 0.0027, 0.9999], ["Si", 0.6671, 0.3402, 0.0001], ["Si", 0.8352, 0.6768, 0.9998], ["Si", 0.8294, 0.1669, 0.9985], ["C", 0.1665, 0.6697, 0.0128], ["C", 0.3353, 0.0029, 0.0145], ["C", 0.1668, 0.1692, 0.0153], ["C", 0.3315, 0.5019, 0.0134], ["C", 0.4966, 0.8341, 0.0138], ["C", 0.5009, 0.3378, 0.0148], ["C", 0.6655, 0.6706, 0.014], ["C", 0.8308, 0.0016, 0.0147], ["C", 0.6657, 0.1712, 0.0139], ["C", 0.8357, 0.5061, 0.013], ["C", 0.0024, 0.8361, 0.015], ["C", 0.9987, 0.3353, 0.013], ["Si", 0.1667, 0.667, 0.0569], ["Si", 0.3336, 0.0001, 0.0579], ["Si", 0.1669, 0.1676, 0.0583], ["Si", 0.3327, 0.5005, 0.0573], ["Si", 0.4988, 0.8329, 0.0575], ["Si", 0.5003, 0.3342, 0.0581], ["Si", 0.6664, 0.6674, 0.0577], ["Si", 0.8326, 0.0003, 0.058], ["Si", 0.6665, 0.1676, 0.0575], ["Si", 0.8344, 0.5012, 0.0573], ["Si", 0.0007, 0.8333, 0.0581], ["Si", 0.9998, 0.334, 0.0571], ["C", 0.1667, 0.5, 0.0722], ["C", 0.3333, 0.8333, 0.0722], ["C", 0.1667, 1.0, 0.0722], ["C", 0.3333, 0.3333, 0.0722], ["C", 0.5, 0.6667, 0.0722], ["C", 0.5, 0.1667, 0.0722], ["C", 0.6667, 0.5, 0.0722], ["C", 0.8333, 0.8333, 0.0722], ["C", 0.6667, 1.0, 0.0722], ["C", 0.8333, 0.3333, 0.0722], ["C", 0.0, 0.6667, 0.0722], ["C", 0.0, 0.1667, 0.0722], ["Si", 0.1667, 0.5, 0.1157], ["Si", 0.3333, 0.8333, 0.1157], ["Si", 0.1667, 1.0, 0.1157], ["Si", 0.3333, 0.3333, 0.1157], ["Si", 0.5, 0.6667, 0.1157], ["Si", 0.5, 0.1667, 0.1157], ["Si", 0.6667, 0.5, 0.1157], ["Si", 0.8333, 0.8333, 0.1157], ["Si", 0.6667, 1.0, 0.1157], ["Si", 0.8333, 0.3333, 0.1157], ["Si", 0.0, 0.6667, 0.1157], ["Si", 0.0, 0.1667, 0.1157], ["C", 0.1667, 0.6667, 0.1302], ["C", 0.3333, 0.0, 0.1302], ["C", 0.1667, 0.1667, 0.1302], ["C", 0.3333, 0.5, 0.1302], ["C", 0.5, 0.8333, 0.1302], ["C", 0.5, 0.3333, 0.1302], ["C", 0.6667, 0.6667, 0.1302], ["C", 0.8333, 0.0, 0.1302], ["C", 0.6667, 0.1667, 0.1302], ["C", 0.8333, 0.5, 0.1302], ["C", 0.0, 0.8333, 0.1302], ["C", 0.0, 0.3333, 0.1302], ["Si", 0.1667, 0.6667, 0.1736], ["Si", 0.3333, 0.0, 0.1736], ["Si", 0.1667, 0.1667, 0.1736], ["Si", 0.3333, 0.5, 0.1736], ["Si", 0.5, 0.8333, 0.1736], ["Si", 0.5, 0.3333, 0.1736], ["Si", 0.6667, 0.6667, 0.1736], ["Si", 0.8333, 0.0, 0.1736], ["Si", 0.6667, 0.1667, 0.1736], ["Si", 0.8333, 0.5, 0.1736], ["Si", 0.0, 0.8333, 0.1736], ["Si", 0.0, 0.3333, 0.1736], ["C", 1.0, 0.5, 0.1879], ["C", 0.1667, 0.8333, 0.1879], ["C", 0.0, 0.0, 0.1879], ["C", 0.1667, 0.3333, 0.1879], ["C", 0.3333, 0.6667, 0.1879], ["C", 0.3333, 0.1667, 0.1879], ["C", 0.5, 0.5, 0.1879], ["C", 0.6667, 0.8333, 0.1879], ["C", 0.5, 1.0, 0.1879], ["C", 0.6667, 0.3333, 0.1879], ["C", 0.8333, 0.6667, 0.1879], ["C", 0.8333, 0.1667, 0.1879], ["Si", 1.0, 0.5, 0.2315], ["Si", 0.1667, 0.8333, 0.2315], ["Si", 0.0, 0.0, 0.2315], ["Si", 0.1667, 0.3333, 0.2315], ["Si", 0.3333, 0.6667, 0.2315], ["Si", 0.3333, 0.1667, 0.2315], ["Si", 0.5, 0.5, 0.2315], ["Si", 0.6667, 0.8333, 0.2315], ["Si", 0.5, 1.0, 0.2315], ["Si", 0.6667, 0.3333, 0.2315], ["Si", 0.8333, 0.6667, 0.2315], ["Si", 0.8333, 0.1667, 0.2315], ["C", 0.1667, 0.6667, 0.246], ["C", 0.3333, 0.0, 0.246], ["C", 0.1667, 0.1667, 0.246], ["C", 0.3333, 0.5, 0.246], ["C", 0.5, 0.8333, 0.246], ["C", 0.5, 0.3333, 0.246], ["C", 0.6667, 0.6667, 0.246], ["C", 0.8333, 0.0, 0.246], ["C", 0.6667, 0.1667, 0.246], ["C", 0.8333, 0.5, 0.246], ["C", 0.0, 0.8333, 0.246], ["C", 0.0, 0.3333, 0.246], ["H", 0.1667, 0.6667, 0.2706], ["H", 0.3333, 0.0, 0.2706], ["H", 0.1667, 0.1667, 0.2706], ["H", 0.3333, 0.5, 0.2706], ["H", 0.5, 0.8333, 0.2706], ["H", 0.5, 0.3333, 0.2706], ["H", 0.6667, 0.6667, 0.2706], ["H", 0.8333, 0.0, 0.2706], ["H", 0.6667, 0.1667, 0.2706], ["H", 0.8333, 0.5, 0.2706], ["H", 0.0, 0.8333, 0.2706], ["H", 0.0, 0.3333, 0.2706], ["O", 0.8235, 0.1731, 0.6684], ["N", 0.4917, 0.8468, 0.7211], ["O", 0.1199, 0.6484, 0.7843], ["O", 0.3325, 0.6715, 0.6696], ["O", 0.7945, 0.4048, 0.8979], ["N", 0.1129, 0.0281, 0.912], ["Hf", 0.4977, 0.1656, 0.6967], ["Al", 0.6813, 0.0101, 0.9369], ["N", 0.0117, 0.5122, 0.6691], ["Hf", 0.8584, 0.3563, 0.6968], ["O", 0.9595, 0.817, 0.7233], ["N", 0.8349, 0.6982, 0.9597], ["Al", 0.9862, 0.3096, 0.9442], ["O", 0.9881, 0.3321, 0.7251], ["N", 0.3199, 0.6552, 0.9569], ["N", 0.8119, 0.4934, 0.7263], ["O", 0.0151, 0.0807, 0.792], ["Al", 0.6624, 0.6853, 0.945], ["O", 0.8143, 0.0171, 0.8486], ["Hf", 0.974, 0.418, 0.8729], ["Hf", 0.1309, 0.9315, 0.8706], ["O", 0.8118, 0.7966, 0.7749], ["O", 0.4903, 0.4943, 0.6689], ["Al", 0.3276, 0.495, 0.943], ["Hf", 0.6172, 0.227, 0.8789], ["Al", 0.8063, 0.8317, 0.7345], ["O", 0.5111, 0.0018, 0.9618], ["Hf", 0.0313, 0.4473, 0.8037], ["O", 0.6521, 0.8423, 0.6684], ["N", 0.178, 0.8539, 0.9589], ["Al", 0.4417, 0.1396, 0.8165], ["O", 0.5886, 0.0621, 0.9079], ["N", 0.6937, 0.6431, 0.8335], ["O", 0.166, 0.1543, 0.7295], ["O", 0.9664, 0.5524, 0.8415], ["O", 0.3248, 0.1586, 0.6687], ["O", 0.1181, 0.8966, 0.7728], ["N", 0.8384, 0.5256, 0.7877], ["O", 0.1267, 0.1129, 0.8533], ["Hf", 0.6815, 0.5262, 0.6954], ["Hf", 0.7006, 0.7834, 0.8722], ["Al", 0.3454, 0.8656, 0.7372], ["N", 0.5004, 0.5076, 0.959], ["O", 0.6622, 0.3639, 0.9615], ["O", 0.535, 0.0447, 0.8448], ["Hf", 0.1911, 0.7052, 0.929], ["O", 0.3347, 0.4592, 0.9041], ["Al", 0.1658, 0.1515, 0.9457], ["O", 0.6302, 0.8928, 0.8032], ["O", 0.486, 0.7552, 0.8704], ["O", 0.9983, 0.7076, 0.913], ["O", 0.5127, 0.019, 0.6674], ["N", 0.4782, 0.2416, 0.908], ["Al", 0.5409, 0.4522, 0.8254], ["Hf", 0.7267, 0.1017, 0.8185], ["O", 0.7967, 0.2636, 0.8497], ["O", 0.8254, 0.6665, 0.6663], ["Hf", 0.655, 0.3785, 0.7659], ["Al", 0.4069, 0.8738, 0.863], ["O", 0.0191, 0.0015, 0.6672], ["Al", 0.017, 0.8574, 0.9402], ["O", 0.9812, 0.2672, 0.9041], ["Hf", 0.6731, 0.996, 0.7004], ["O", 0.2786, 0.9774, 0.8329], ["N", 0.326, 0.1908, 0.7922], ["O", 0.1695, 0.828, 0.6673], ["O", 0.883, 0.2438, 0.7875], ["Al", 0.8604, 0.6207, 0.8251], ["O", 0.0126, 0.0026, 0.965], ["Hf", 0.9779, 0.6571, 0.7523], ["N", 0.6675, 0.3457, 0.6697], ["Hf", 0.008, 0.2082, 0.7547], ["O", 0.4525, 0.6554, 0.7849], ["N", 0.1756, 0.3769, 0.78], ["O", 0.3149, 0.7562, 0.8298], ["Hf", 0.3095, 0.3401, 0.6999], ["N", 0.3388, 0.1777, 0.9617], ["O", 0.5034, 0.3391, 0.7197], ["Al", 0.2026, 0.8252, 0.8053], ["N", 0.9962, 0.493, 0.956], ["O", 0.7703, 0.9525, 0.9082], ["O", 0.8335, 0.007, 0.7297], ["O", 0.6572, 0.8384, 0.9615], ["N", 0.8239, 0.1602, 0.9597], ["Hf", 0.8449, 0.5286, 0.9355], ["N", 0.2906, 0.8824, 0.8944], ["Al", 0.3723, 0.4864, 0.766], ["Hf", 0.1286, 0.9565, 0.6974], ["O", 0.0125, 0.8037, 0.8237], ["O", 0.3756, 0.4346, 0.8371], ["O", 0.3628, 0.8872, 0.7781], ["O", 0.167, 0.7162, 0.7233], ["O", 0.6669, 0.1724, 0.7189], ["Al", 0.6368, 0.6923, 0.7946], ["N", 0.5501, 0.4853, 0.7815], ["O", 0.6001, 0.1932, 0.7914], ["O", 0.6645, 0.6506, 0.9062], ["O", 0.1634, 0.5737, 0.8921], ["N", 0.1615, 0.3217, 0.9582], ["Al", 0.4938, 0.3385, 0.9433], ["N", 0.3539, 0.5084, 0.7246], ["O", 0.5388, 0.2985, 0.8416], ["N", 0.1091, 0.3935, 0.842], ["O", 0.1779, 0.332, 0.6672], ["N", 0.3201, 0.0208, 0.7248], ["Al", 0.9813, 0.9063, 0.7954], ["Hf", 0.3905, 0.0429, 0.9291], ["Al", 0.4415, 0.8012, 0.7984], ["O", 0.6517, 0.6899, 0.7172], ["Al", 0.1707, 0.666, 0.6846], ["O", 0.9154, 0.8609, 0.8733], ["Hf", 0.9578, 0.0795, 0.8842], ["Al", 0.2524, 0.0832, 0.7581], ["Hf", 0.1975, 0.2533, 0.8165], ["Hf", 0.3107, 0.5397, 0.8668], ["Al", 0.4753, 0.6802, 0.705]]}, "structure_after_r2scan": {"lattice_angstrom": [[9.228, 5.328, 0.0], [-9.228, 5.328, 0.0], [0.0, 0.0, 43.511]], "sites_fractional": [["Si", 0.0002, 0.4996, 0.6304], ["Si", 0.1662, 0.8308, 0.6285], ["Si", 0.0014, 0.9992, 0.63], ["Si", 0.1662, 0.3314, 0.6302], ["Si", 0.3354, 0.6662, 0.6305], ["Si", 0.3306, 0.1641, 0.6296], ["Si", 0.4973, 0.4974, 0.6301], ["Si", 0.6652, 0.8328, 0.6307], ["Si", 0.5029, 0.0012, 0.6295], ["Si", 0.668, 0.3343, 0.6306], ["Si", 0.8323, 0.6648, 0.6293], ["Si", 0.8327, 0.1666, 0.6304], ["C", 0.1687, 0.6661, 0.6155], ["C", 0.3334, 0.999, 0.6159], ["C", 0.1663, 0.1655, 0.6152], ["C", 0.333, 0.4997, 0.6159], ["C", 0.4997, 0.8329, 0.6158], ["C", 0.4982, 0.3314, 0.616], ["C", 0.6643, 0.6656, 0.616], ["C", 0.8336, 0.9992, 0.6166], ["C", 0.6675, 0.1672, 0.6152], ["C", 0.8339, 0.4995, 0.6151], ["C", 0.0, 0.8321, 0.6154], ["C", 0.9999, 0.3319, 0.616], ["Si", 0.167, 0.6663, 0.572], ["Si", 0.3335, 1.0, 0.572], ["Si", 0.1666, 0.1665, 0.572], ["Si", 0.3333, 0.5001, 0.5722], ["Si", 0.4998, 0.8331, 0.5722], ["Si", 0.4996, 0.333, 0.5723], ["Si", 0.6658, 0.6663, 0.5723], ["Si", 0.8334, 0.9999, 0.5725], ["Si", 0.6671, 0.1672, 0.5721], ["Si", 0.8333, 0.4995, 0.5721], ["Si", 0.9999, 0.8329, 0.5719], ["Si", 0.9996, 0.3328, 0.5724], ["C", 0.1667, 0.5, 0.5576], ["C", 0.3333, 0.8333, 0.5576], ["C", 0.1667, 1.0, 0.5576], ["C", 0.3333, 0.3333, 0.5576], ["C", 0.5, 0.6667, 0.5576], ["C", 0.5, 0.1667, 0.5576], ["C", 0.6667, 0.5, 0.5576], ["C", 0.8333, 0.8333, 0.5576], ["C", 0.6667, 1.0, 0.5576], ["C", 0.8333, 0.3333, 0.5576], ["C", 0.0, 0.6667, 0.5576], ["C", 0.0, 0.1667, 0.5576], ["Si", 0.1667, 0.5, 0.5141], ["Si", 0.3333, 0.8333, 0.5141], ["Si", 0.1667, 1.0, 0.5141], ["Si", 0.3333, 0.3333, 0.5141], ["Si", 0.5, 0.6667, 0.5141], ["Si", 0.5, 0.1667, 0.5141], ["Si", 0.6667, 0.5, 0.5141], ["Si", 0.8333, 0.8333, 0.5141], ["Si", 0.6667, 1.0, 0.5141], ["Si", 0.8333, 0.3333, 0.5141], ["Si", 0.0, 0.6667, 0.5141], ["Si", 0.0, 0.1667, 0.5141], ["C", 0.1667, 0.6667, 0.4996], ["C", 0.3333, 0.0, 0.4996], ["C", 0.1667, 0.1667, 0.4996], ["C", 0.3333, 0.5, 0.4996], ["C", 0.5, 0.8333, 0.4996], ["C", 0.5, 0.3333, 0.4996], ["C", 0.6667, 0.6667, 0.4996], ["C", 0.8333, 0.0, 0.4996], ["C", 0.6667, 0.1667, 0.4996], ["C", 0.8333, 0.5, 0.4996], ["C", 0.0, 0.8333, 0.4996], ["C", 0.0, 0.3333, 0.4996], ["Si", 0.1667, 0.6667, 0.4562], ["Si", 0.3333, 0.0, 0.4562], ["Si", 0.1667, 0.1667, 0.4562], ["Si", 0.3333, 0.5, 0.4562], ["Si", 0.5, 0.8333, 0.4562], ["Si", 0.5, 0.3333, 0.4562], ["Si", 0.6667, 0.6667, 0.4562], ["Si", 0.8333, 0.0, 0.4562], ["Si", 0.6667, 0.1667, 0.4562], ["Si", 0.8333, 0.5, 0.4562], ["Si", 0.0, 0.8333, 0.4562], ["Si", 0.0, 0.3333, 0.4562], ["C", 1.0, 0.5, 0.4419], ["C", 0.1667, 0.8333, 0.4419], ["C", 0.0, 0.0, 0.4419], ["C", 0.1667, 0.3333, 0.4419], ["C", 0.3333, 0.6667, 0.4419], ["C", 0.3333, 0.1667, 0.4419], ["C", 0.5, 0.5, 0.4419], ["C", 0.6667, 0.8333, 0.4419], ["C", 0.5, 1.0, 0.4419], ["C", 0.6667, 0.3333, 0.4419], ["C", 0.8333, 0.6667, 0.4419], ["C", 0.8333, 0.1667, 0.4419], ["Si", 1.0, 0.5, 0.3984], ["Si", 0.1667, 0.8333, 0.3984], ["Si", 0.0, 0.0, 0.3984], ["Si", 0.1667, 0.3333, 0.3984], ["Si", 0.3333, 0.6667, 0.3984], ["Si", 0.3333, 0.1667, 0.3984], ["Si", 0.5, 0.5, 0.3984], ["Si", 0.6667, 0.8333, 0.3984], ["Si", 0.5, 1.0, 0.3984], ["Si", 0.6667, 0.3333, 0.3984], ["Si", 0.8333, 0.6667, 0.3984], ["Si", 0.8333, 0.1667, 0.3984], ["C", 0.1667, 0.6667, 0.3839], ["C", 0.3333, 0.0, 0.3839], ["C", 0.1667, 0.1667, 0.3839], ["C", 0.3333, 0.5, 0.3839], ["C", 0.5, 0.8333, 0.3839], ["C", 0.5, 0.3333, 0.3839], ["C", 0.6667, 0.6667, 0.3839], ["C", 0.8333, 0.0, 0.3839], ["C", 0.6667, 0.1667, 0.3839], ["C", 0.8333, 0.5, 0.3839], ["C", 0.0, 0.8333, 0.3839], ["C", 0.0, 0.3333, 0.3839], ["H", 0.1667, 0.6667, 0.3593], ["H", 0.3333, 0.0, 0.3593], ["H", 0.1667, 0.1667, 0.3593], ["H", 0.3333, 0.5, 0.3593], ["H", 0.5, 0.8333, 0.3593], ["H", 0.5, 0.3333, 0.3593], ["H", 0.6667, 0.6667, 0.3593], ["H", 0.8333, 0.0, 0.3593], ["H", 0.6667, 0.1667, 0.3593], ["H", 0.8333, 0.5, 0.3593], ["H", 0.0, 0.8333, 0.3593], ["H", 0.0, 0.3333, 0.3593], ["Si", 0.0013, 0.4996, 0.9976], ["Si", 0.171, 0.8369, 0.9984], ["Si", 0.9993, 0.9984, 0.0026], ["Si", 0.165, 0.329, 0.9996], ["Si", 0.3306, 0.6648, 0.9969], ["Si", 0.3346, 0.1662, 0.001], ["Si", 0.4991, 0.5, 0.0], ["Si", 0.6636, 0.8347, 0.0005], ["Si", 0.5012, 0.0002, 0.0004], ["Si", 0.6669, 0.3375, 0.0003], ["Si", 0.8354, 0.6738, 0.9997], ["Si", 0.8289, 0.163, 0.9985], ["C", 0.1663, 0.6666, 0.0128], ["C", 0.3353, 0.0003, 0.0146], ["C", 0.1668, 0.1662, 0.0154], ["C", 0.3317, 0.499, 0.0135], ["C", 0.497, 0.8315, 0.014], ["C", 0.5006, 0.3349, 0.0149], ["C", 0.6656, 0.6679, 0.0141], ["C", 0.8311, 0.9986, 0.0147], ["C", 0.6662, 0.1692, 0.014], ["C", 0.8359, 0.5034, 0.0131], ["C", 0.0026, 0.8336, 0.0151], ["C", 0.9987, 0.3323, 0.0131], ["Si", 0.1665, 0.6664, 0.0569], ["Si", 0.3335, 0.9997, 0.0578], ["Si", 0.1669, 0.167, 0.0583], ["Si", 0.3328, 0.5, 0.0573], ["Si", 0.4987, 0.8324, 0.0575], ["Si", 0.5, 0.3335, 0.0581], ["Si", 0.6663, 0.6669, 0.0578], ["Si", 0.8325, 0.9997, 0.0579], ["Si", 0.6665, 0.1673, 0.0576], ["Si", 0.8344, 0.5009, 0.0573], ["Si", 0.0006, 0.8328, 0.058], ["Si", 0.9998, 0.3334, 0.0571], ["C", 0.1667, 0.5, 0.0722], ["C", 0.3333, 0.8333, 0.0722], ["C", 0.1667, 1.0, 0.0722], ["C", 0.3333, 0.3333, 0.0722], ["C", 0.5, 0.6667, 0.0722], ["C", 0.5, 0.1667, 0.0722], ["C", 0.6667, 0.5, 0.0722], ["C", 0.8333, 0.8333, 0.0722], ["C", 0.6667, 1.0, 0.0722], ["C", 0.8333, 0.3333, 0.0722], ["C", 0.0, 0.6667, 0.0722], ["C", 0.0, 0.1667, 0.0722], ["Si", 0.1667, 0.5, 0.1157], ["Si", 0.3333, 0.8333, 0.1157], ["Si", 0.1667, 1.0, 0.1157], ["Si", 0.3333, 0.3333, 0.1157], ["Si", 0.5, 0.6667, 0.1157], ["Si", 0.5, 0.1667, 0.1157], ["Si", 0.6667, 0.5, 0.1157], ["Si", 0.8333, 0.8333, 0.1157], ["Si", 0.6667, 1.0, 0.1157], ["Si", 0.8333, 0.3333, 0.1157], ["Si", 0.0, 0.6667, 0.1157], ["Si", 0.0, 0.1667, 0.1157], ["C", 0.1667, 0.6667, 0.1302], ["C", 0.3333, 0.0, 0.1302], ["C", 0.1667, 0.1667, 0.1302], ["C", 0.3333, 0.5, 0.1302], ["C", 0.5, 0.8333, 0.1302], ["C", 0.5, 0.3333, 0.1302], ["C", 0.6667, 0.6667, 0.1302], ["C", 0.8333, 0.0, 0.1302], ["C", 0.6667, 0.1667, 0.1302], ["C", 0.8333, 0.5, 0.1302], ["C", 0.0, 0.8333, 0.1302], ["C", 0.0, 0.3333, 0.1302], ["Si", 0.1667, 0.6667, 0.1736], ["Si", 0.3333, 0.0, 0.1736], ["Si", 0.1667, 0.1667, 0.1736], ["Si", 0.3333, 0.5, 0.1736], ["Si", 0.5, 0.8333, 0.1736], ["Si", 0.5, 0.3333, 0.1736], ["Si", 0.6667, 0.6667, 0.1736], ["Si", 0.8333, 0.0, 0.1736], ["Si", 0.6667, 0.1667, 0.1736], ["Si", 0.8333, 0.5, 0.1736], ["Si", 0.0, 0.8333, 0.1736], ["Si", 0.0, 0.3333, 0.1736], ["C", 1.0, 0.5, 0.1879], ["C", 0.1667, 0.8333, 0.1879], ["C", 0.0, 0.0, 0.1879], ["C", 0.1667, 0.3333, 0.1879], ["C", 0.3333, 0.6667, 0.1879], ["C", 0.3333, 0.1667, 0.1879], ["C", 0.5, 0.5, 0.1879], ["C", 0.6667, 0.8333, 0.1879], ["C", 0.5, 1.0, 0.1879], ["C", 0.6667, 0.3333, 0.1879], ["C", 0.8333, 0.6667, 0.1879], ["C", 0.8333, 0.1667, 0.1879], ["Si", 1.0, 0.5, 0.2315], ["Si", 0.1667, 0.8333, 0.2315], ["Si", 0.0, 0.0, 0.2315], ["Si", 0.1667, 0.3333, 0.2315], ["Si", 0.3333, 0.6667, 0.2315], ["Si", 0.3333, 0.1667, 0.2315], ["Si", 0.5, 0.5, 0.2315], ["Si", 0.6667, 0.8333, 0.2315], ["Si", 0.5, 1.0, 0.2315], ["Si", 0.6667, 0.3333, 0.2315], ["Si", 0.8333, 0.6667, 0.2315], ["Si", 0.8333, 0.1667, 0.2315], ["C", 0.1667, 0.6667, 0.246], ["C", 0.3333, 0.0, 0.246], ["C", 0.1667, 0.1667, 0.246], ["C", 0.3333, 0.5, 0.246], ["C", 0.5, 0.8333, 0.246], ["C", 0.5, 0.3333, 0.246], ["C", 0.6667, 0.6667, 0.246], ["C", 0.8333, 0.0, 0.246], ["C", 0.6667, 0.1667, 0.246], ["C", 0.8333, 0.5, 0.246], ["C", 0.0, 0.8333, 0.246], ["C", 0.0, 0.3333, 0.246], ["H", 0.1667, 0.6667, 0.2706], ["H", 0.3333, 0.0, 0.2706], ["H", 0.1667, 0.1667, 0.2706], ["H", 0.3333, 0.5, 0.2706], ["H", 0.5, 0.8333, 0.2706], ["H", 0.5, 0.3333, 0.2706], ["H", 0.6667, 0.6667, 0.2706], ["H", 0.8333, 0.0, 0.2706], ["H", 0.6667, 0.1667, 0.2706], ["H", 0.8333, 0.5, 0.2706], ["H", 0.0, 0.8333, 0.2706], ["H", 0.0, 0.3333, 0.2706], ["O", 0.8238, 0.1681, 0.6684], ["N", 0.4942, 0.8396, 0.7215], ["O", 0.1203, 0.6357, 0.7844], ["O", 0.3308, 0.6668, 0.6693], ["O", 0.7976, 0.3933, 0.8984], ["N", 0.1124, 0.0197, 0.912], ["Hf", 0.4981, 0.1579, 0.6966], ["Al", 0.6854, 0.0028, 0.9368], ["N", 0.0103, 0.5065, 0.6694], ["Hf", 0.8602, 0.3495, 0.6969], ["O", 0.9611, 0.8087, 0.7232], ["N", 0.8362, 0.6933, 0.9598], ["Al", 0.9865, 0.3035, 0.9443], ["O", 0.9832, 0.3229, 0.7268], ["N", 0.3185, 0.6488, 0.9571], ["N", 0.8111, 0.4849, 0.7263], ["O", 0.0188, 0.067, 0.7918], ["Al", 0.664, 0.6803, 0.9447], ["O", 0.8111, 0.9989, 0.8491], ["Hf", 0.9765, 0.4062, 0.873], ["Hf", 0.1308, 0.9201, 0.8707], ["O", 0.8125, 0.7827, 0.775], ["O", 0.4903, 0.4897, 0.6689], ["Al", 0.328, 0.4894, 0.9434], ["Hf", 0.6199, 0.2155, 0.8791], ["Al", 0.8079, 0.8222, 0.7347], ["O", 0.5113, 0.9979, 0.9625], ["Hf", 0.0346, 0.4343, 0.8036], ["O", 0.6537, 0.8379, 0.6683], ["N", 0.1785, 0.8482, 0.9588], ["Al", 0.4443, 0.1249, 0.8168], ["O", 0.5879, 0.0484, 0.9079], ["N", 0.6943, 0.6281, 0.8335], ["O", 0.1665, 0.1441, 0.7294], ["O", 0.9637, 0.5349, 0.8414], ["O", 0.3241, 0.1526, 0.6688], ["O", 0.1187, 0.8834, 0.773], ["N", 0.8395, 0.5102, 0.7872], ["O", 0.126, 0.1001, 0.8533], ["Hf", 0.6816, 0.5195, 0.6954], ["Hf", 0.7028, 0.7714, 0.8714], ["Al", 0.3463, 0.8563, 0.7375], ["N", 0.5013, 0.5035, 0.9592], ["O", 0.663, 0.3619, 0.9619], ["O", 0.535, 0.0318, 0.8449], ["Hf", 0.1897, 0.6959, 0.929], ["O", 0.3358, 0.4493, 0.9048], ["Al", 0.1661, 0.1458, 0.9454], ["O", 0.6304, 0.8772, 0.804], ["O", 0.4866, 0.7427, 0.8705], ["O", 0.9984, 0.7005, 0.9129], ["O", 0.5121, 0.0125, 0.6674], ["N", 0.484, 0.2341, 0.9087], ["Al", 0.5412, 0.4369, 0.8255], ["Hf", 0.7263, 0.0873, 0.8186], ["O", 0.7997, 0.2451, 0.8509], ["O", 0.8233, 0.661, 0.6665], ["Hf", 0.6551, 0.3648, 0.7657], ["Al", 0.4071, 0.8611, 0.8632], ["O", 0.017, 0.9962, 0.6674], ["Al", 0.0173, 0.8509, 0.9403], ["O", 0.9839, 0.2559, 0.9046], ["Hf", 0.6743, 0.988, 0.7006], ["O", 0.2785, 0.9634, 0.8331], ["N", 0.3302, 0.1782, 0.7926], ["O", 0.1678, 0.823, 0.6677], ["O", 0.8858, 0.2286, 0.7883], ["Al", 0.8602, 0.6048, 0.8246], ["O", 0.0143, 0.9979, 0.965], ["Hf", 0.98, 0.6471, 0.752], ["N", 0.6675, 0.3394, 0.67], ["Hf", 0.0079, 0.1954, 0.7548], ["O", 0.4525, 0.6413, 0.7853], ["N", 0.1776, 0.3628, 0.7802], ["O", 0.3141, 0.7425, 0.83], ["Hf", 0.3106, 0.3329, 0.6995], ["N", 0.3391, 0.1731, 0.9615], ["O", 0.5024, 0.3309, 0.7194], ["Al", 0.2031, 0.8117, 0.8054], ["N", 0.9948, 0.4866, 0.956], ["O", 0.773, 0.9424, 0.9088], ["O", 0.8345, 0.9971, 0.7299], ["O", 0.6559, 0.8319, 0.9616], ["N", 0.8241, 0.1544, 0.9598], ["Hf", 0.8435, 0.5211, 0.9349], ["N", 0.2924, 0.8736, 0.8948], ["Al", 0.3737, 0.4735, 0.7661], ["Hf", 0.128, 0.9533, 0.6973], ["O", 0.0127, 0.7879, 0.8237], ["O", 0.3773, 0.4192, 0.838], ["O", 0.3639, 0.8748, 0.7785], ["O", 0.1686, 0.7051, 0.7236], ["O", 0.6659, 0.1638, 0.7189], ["Al", 0.6368, 0.6777, 0.7947], ["N", 0.5507, 0.4721, 0.7816], ["O", 0.6036, 0.1798, 0.7918], ["O", 0.6663, 0.6408, 0.9061], ["O", 0.1652, 0.5629, 0.8926], ["N", 0.162, 0.3165, 0.9586], ["Al", 0.4941, 0.3332, 0.9433], ["N", 0.3545, 0.499, 0.7248], ["O", 0.5414, 0.2848, 0.8418], ["N", 0.1114, 0.3806, 0.8424], ["O", 0.1784, 0.3276, 0.6673], ["N", 0.3211, 0.011, 0.7249], ["Al", 0.9816, 0.8917, 0.7956], ["Hf", 0.3922, 0.0343, 0.9296], ["Al", 0.4416, 0.787, 0.7987], ["O", 0.652, 0.6826, 0.7175], ["Al", 0.17, 0.6611, 0.6844], ["O", 0.9157, 0.8486, 0.8732], ["Hf", 0.9583, 0.0686, 0.8843], ["Al", 0.2532, 0.0714, 0.7584], ["Hf", 0.2001, 0.2401, 0.8167], ["Hf", 0.3129, 0.5272, 0.8671], ["Al", 0.4755, 0.6718, 0.7059]]}, "definitions": "The barrier for holes is the channel's valence edge less the insulator's, and that for electrons is the insulator's conduction edge less the channel's. By our own rule, the glass's valence edge passes over one filled level for every 20 anions, which in oxides usually puts it 0.2 to 0.7 eV under the highest, and with nitrogen can put it further. Its conduction edge passes over up to as many empty levels that are spread over fewer than ten atoms.", "run_times": ["r²SCAN and HSE06 on the channel's crystal (8 atoms): 8 s on 16 vCPUs (Intel Xeon).", "melt, quench and vibrations of the glass with PET-MAD, 6 runs (111 atoms): 2,237 to 5,123 s each on 4 vCPUs (AMD EPYC).", "r²SCAN relaxation of the glass in the DFT code, 6 runs (111 atoms): 168 to 415 s each on 16 vCPUs (AMD EPYC, Intel Xeon).", "levels of the glass in the DFT code, once with HSE06 and twice with dielectric-dependent PBE0, 6 runs (111 atoms): 306 to 1,129 s each on 16 vCPUs (AMD EPYC, Intel Xeon).", "melt and quench of the insulator on the channel with PET-MAD, 10 runs (284 atoms): 829 to 1,702 s each on 16 vCPUs (AMD EPYC, Intel Xeon).", "r²SCAN relaxation of the stack in the DFT code, 10 runs (380 atoms): 217 to 517 s each on 16 vCPUs (Intel Xeon)."]}